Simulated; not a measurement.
{"series": "Guests put into the same voids of amorphous Ti₄₂C₁₇N₄₁, in which only the guest changes", "guest": "Mo", "host": "amorphous Ti₄₂C₁₇N₄₁", "what": "One extra Mo atom, put in turn into each cell's roomiest void and the roomiest that lies 4.5 Å or more from that, and the lowest way that was found out of the place in which it comes to rest. That can be the site of a host atom, which it has pushed away. These are single hops, often uphill or with neighbours moving too, and not a path across the film.", "method": "Plane-wave PAW DFT in our DFT code, in neutral cells at the host's own lattice, with a Gaussian smearing of 0.1 eV and no vibrational terms. r²SCAN relaxed the atoms to about 0.025 eV/Å, and ran climbing-image elastic bands to 0.06, at the one k-point (¼, ¼, ¼) and without the program's default test that a top has only one unstable direction. Its energies are single points with a search for lower electronic states, on a shifted 2×2×2 mesh, with a smooth cutoff centred on 510 eV, and are extrapolated to no smearing. PBEsol and RPBE have the same structures, scaled to the host's volume in that functional, with no relaxation or search of their own, so a very low barrier can come out negative. They start from r²SCAN's state, or for a foreign guest from V to Ni afresh, with a moment on it.", "search": "The learned potential PET-MAD-S 1.6 let the guest fall, up to six times, to any lower state that it found within 2 Å or behind a barrier under 0.3 eV. It then pulled it in up to 16 directions until it rested in a well 2 Å or more away, and relaxed up to six of those paths. r²SCAN ran up to four of the lowest. From r²SCAN's start, another learned potential then made bands to up to 32 points around the guest, and r²SCAN ran up to three of the lowest. Where r²SCAN met a lower start, both searches proposed again from there, for up to six rounds in all. r²SCAN's lowest band from the last start that moves the guest 1.8 Å or more is given, with any that ends in a well preferred. In 1 of the voids a like guest's result pointed to a much lower path or site, so its path, or its whole structure with this guest in its place, was tried too, with more rounds from any lower start. ", "definitions": "The solution energy is the cell's with the guest, less the host's and that of an atom of the guest's element. Where the host relaxed to a lower state once the guest was taken out, that state is the reference (host_settled_by_eV). The barrier is the path's top over its start, and the top over the element is the sum of those two. Any settling of the glass along the path counts in its top and end. An element's reference is its crystal, relaxed in each functional: body-centred cubic Mo. A rate is (kT/h) exp(−barrier/kT), with that prefactor assumed, for a guest that is already at the start. It ignores the hop back, and so is no rate of diffusion. Neighbours lie within 0.45 Å of the sum of the two covalent radii. Charges and volumes are Bader's, and are null where the program warned of unstable basins at or beside the guest, and for Be, whose charges proved erratic. Moments are Hirshfeld's, and in a host that is otherwise no magnet a small one on the cell alone may be an artefact. atoms_near lists those within 3.6 Å of the guest, by their x, y and z from it in Å. band is at the one k-point, and gives each image's distance of the guest from its start in Å, and its energy in eV. Of the other bands, an unfinished one was usually stopped as too high, so its top is no saddle, and one to no well ends under 0.05 eV below its top. band's_warnings are the program's own codes. estimated_change_at_a_relaxed_volume_eV comes from the pressures and the bulk modulus, and isn't included in any value.", "lab_check": "This missed its check. It rests on three loose measurements of Cu's activation energy, with a mark of 25% on average. The last probably includes the energy of solution, and our mean top over the element is 58% under it. We found no value that we could use for amorphous Ta–N, Ta–Si–N, Ti–Si–N, W–N or a carbide. In 32 scored cases in metallic glasses the same barrier was on average 53% off, and too low in all. So these single hops' barriers and rates shouldn't be taken for those of long-range diffusion. No solution energy was checked.", "known_errors": "Sites differ, so in nitrides and carbides a case's mean solution energy has a standard error of about 0.24 eV (34% of its typical size), and its mean barrier one of 0.23 eV (18%). In other hosts those are 0.16 eV (26%) and 0.18 eV (16%). A missed path leaves a barrier too high, and a missed site leaves a solution energy too high and usually its barrier too low. A settling of the glass that no run exposed counts as binding, and leaves a solution energy too low. The later rounds of the search lowered the first round's top by over 0.1 eV in 161 of 791 voids. In 5% of hops the motion across the top is chiefly the host's, so the barrier of the guest's own step may differ. In 15 cases, a search twice as hard from another seed moved 90 solution energies by a mean of 0.24 eV (31% of their mean size): 22 down and 14 up by over 0.1 eV, and at worst by 2.0. It moved 88 barriers by a mean of 0.29 eV (22% of their mean size): 22 down and 24 up by over 0.1 eV, and at worst by 2.5. It moved those 15 cases' mean barriers by a mean of 0.16 eV (12% of their mean size). Going from the one k-point to the mesh moved 1309 barriers of voids and vacancies by a mean of 0.05 eV (5% of their mean size), and a 3×3×3 mesh then moved 16 voids' barriers by a mean of 0.02 eV (1% of their mean size). VASP's r²SCAN, on the same structures, differed from 23 barriers by a mean of 0.005 eV (0.5% of their mean size). The test of a top's order left 13 voids' barriers unchanged, 12 of them in metallic glasses. Three more, in trial cells of nitrides, gave no comparison, as the repeat found a lower start. No larger cell was tried.", "the_host": {"cells": "3 periodic cells with no surface, chosen from four or five for a low energy and no strong Bragg peak, though so small a cell can be partly ordered or demixed. Learned potentials quenched them from the melt (NEP89, under 1 GPa, at about 100 K/ps; PET-MAD-S 1.6 at about 800 K/ps), with springs to keep hot anions from pairing. The learned PET-MAD-S 1.6 annealed each briefly and kept whichever of 380 or more local disturbances, swaps of unlike atoms among them, lowered it, and r²SCAN relaxed it to about zero stress. Such a glass can still settle further, and a deposited film can be more porous, less pure or crystalline.", "atoms_in_a_cell": {"C": 20, "N": 50, "Ti": 50}, "in_r²SCAN_without_spin": {"density_g_cm3": 4.28, "one_cell's_rough_bulk_modulus_GPa": 150, "states_at_the_Fermi_level_per_eV_and_atom": 0.25, "mean_Bader_charges_e": {"C": -0.75, "N": -1.59, "Ti": 1.89}}}, "over_the_voids": {"solution_energy_eV": {"count": 6, "mean": {"PBEsol": 0.09, "RPBE": 0.84}, "r²SCAN's_range": [1.66], "r²SCAN's_standard_error": 0.27, "methods'_agreement_beyond_0.05_eV": {"on_each_member's_sign": {"agree": 3, "disagree": 3}, "on_each_pair's_order": {"agree": 13, "disagree": 1, "too_close_to_tell": 1}}}, "barrier_eV": {"count": 6, "mean": {"r²SCAN": 1.11, "PBEsol": 1.05, "RPBE": 1.01}, "r²SCAN's_range": [1.81], "r²SCAN's_standard_error": 0.2, "methods'_agreement_beyond_0.05_eV": {"on_each_member's_sign": {"agree": 6, "disagree": 0}, "on_each_pair's_order": {"agree": 10, "disagree": 3, "too_close_to_tell": 2}}}, "top_over_the_element_eV": {"count": 6, "mean": {"r²SCAN": 1.78, "PBEsol": 1.14, "RPBE": 1.85}, "r²SCAN's_range": [2.51], "r²SCAN's_standard_error": 0.25, "methods'_agreement_beyond_0.05_eV": {"on_each_member's_sign": {"agree": 5, "disagree": 1}, "on_each_pair's_order": {"agree": 10, "disagree": 2, "too_close_to_tell": 3}}}}, "voids": [{"cell": 1, "solution_energy_eV": {"r²SCAN": 0.04, "PBEsol": -0.47, "RPBE": 0.3}, "barrier_eV": {"r²SCAN": 1.81, "PBEsol": 1.82, "RPBE": 1.78}, "top_over_the_element_eV": {"r²SCAN": 1.85, "PBEsol": 1.35, "RPBE": 2.08}, "end_over_start_eV": {"r²SCAN": 0.72, "PBEsol": 0.69, "RPBE": 0.62}, "log10_of_the_hop's_rate_per_s": {"100 °C": {"r²SCAN": -11.5, "PBEsol": -11.7, "RPBE": -11.2, "spread": 0.5}, "400 °C": {"r²SCAN": -0.4, "PBEsol": -0.5, "RPBE": -0.2, "spread": 0.3}}, "host_settled_by_eV": {"r²SCAN": 0.27}, "in_r²SCAN": {"start's_distance_from_the_void_Å": 2.3, "at_the_start": {"neighbours": {"C": {"count": 4, "shortest_Å": 2.22, "mean_Å": 2.24}, "N": {"count": 3, "shortest_Å": 2.13, "mean_Å": 2.23}, "Ti": {"count": 7, "shortest_Å": 2.81, "mean_Å": 2.97}}, "charge_e": 1.04, "volume_Å³": 14.2, "moment_μB": 0.0, "atoms_near": "N -0.57 -1.96 -0.61; C 1.75 0.50 -1.27; C 1.10 1.70 -0.92; C -0.55 -1.01 1.91; N -1.48 0.92 -1.42; C 0.75 2.12 0.39; N 0.71 -0.78 2.07; Ti -2.62 0.97 0.30; C 1.52 1.83 1.51; Ti -1.92 -0.95 -1.88; Ti 1.01 -2.56 0.80; Ti 0.10 1.09 -2.67; Ti -2.06 -1.89 0.94; Ti 0.80 -2.21 -2.17; Ti -0.60 2.43 2.03; N -3.22 -0.99 -0.36; N -0.20 -0.98 -3.25; N 2.25 -2.47 -0.70; C 2.20 0.43 -2.65"}, "host_atoms_displaced_over_1_Å_at_the_start": {"N": 1}, "rise_in_the_cell's_pressure_on_insertion_GPa": 0.23, "estimated_change_at_a_relaxed_volume_eV": {"solution_energy": 0.0, "barrier": 0.0}, "at_the_top": {"neighbours": {"C": {"count": 5, "shortest_Å": 2.07, "mean_Å": 2.34}, "N": {"count": 4, "shortest_Å": 2.22, "mean_Å": 2.31}, "Ti": {"count": 7, "shortest_Å": 2.54, "mean_Å": 3.2}}, "charge_e": 1.34, "volume_Å³": 13.5, "moment_μB": 0.0, "atoms_near": "C 0.17 0.97 -1.83; N 0.24 -1.85 -1.19; N 0.81 1.87 1.03; N -1.25 -0.30 1.89; C -0.49 2.12 0.88; C -2.13 -0.49 0.97; C -0.95 1.70 -1.47; C -1.39 2.02 -0.18; N 2.27 -0.75 0.59; Ti -1.01 -2.27 0.52; Ti 1.47 -0.74 -2.51; Ti 2.51 0.82 1.65; N -2.57 -1.63 -1.38; Ti 2.15 -2.53 -0.48; Ti -0.04 -1.14 3.15; C 0.50 0.91 -3.23; Ti -1.16 -1.82 -2.74; Ti -0.19 2.00 2.94"}, "moving_most_across_the_top": "the guest", "at_the_end": {"neighbours": {"C": {"count": 1, "shortest_Å": 2.2, "mean_Å": 2.2}, "N": {"count": 4, "shortest_Å": 1.96, "mean_Å": 2.26}, "Ti": {"count": 6, "shortest_Å": 2.66, "mean_Å": 2.92}}, "charge_e": 0.98, "volume_Å³": 15.7, "moment_μB": 0.0}, "jump_Å": 2.76, "neighbours_left_behind": 11, "other_atoms_that_moved_over_1_Å": ["N 1.4"], "band": [[0.0, 0.0], [0.0, 0.05], [0.1, 0.11], [0.4, 0.64], [0.8, 1.0], [1.1, 1.29], [1.6, 1.5], [2.1, 1.66], [2.6, 1.02], [2.8, 0.64]], "other_bands'_tops_eV": ["1.66", "1.79 (unfinished)", "1.96 (unfinished)", "2.00 (unfinished)", "2.27 (unfinished)", "2.43 (unfinished)"], "moved_with_spin": false, "rise_in_the_cell's_pressure_from_start_to_top_GPa": -0.28}}, {"cell": 1, "solution_energy_eV": {"RPBE": 0.19}, "barrier_eV": {"PBEsol": 0.56, "RPBE": 0.55}, "top_over_the_element_eV": {"PBEsol": -0.09, "RPBE": 0.75}, "end_over_start_eV": {"PBEsol": 0.27, "RPBE": 0.08}, "log10_of_the_hop's_rate_per_s": {"100 °C": {"r²SCAN": 4.0, "PBEsol": 5.3, "RPBE": 5.4, "spread": 1.4}, "400 °C": {"r²SCAN": 8.2, "PBEsol": 8.9, "RPBE": 9.0, "spread": 0.8}}, "host_settled_by_eV": {"r²SCAN": 0.27}, "in_r²SCAN": {"start's_distance_from_the_void_Å": 0.3, "at_the_start": {"neighbours": {"C": {"count": 2, "shortest_Å": 2.14, "mean_Å": 2.29}, "N": {"count": 4, "shortest_Å": 2.03, "mean_Å": 2.14}, "Ti": {"count": 7, "shortest_Å": 2.65, "mean_Å": 2.89}}, "charge_e": 1.24, "volume_Å³": 13.6, "moment_μB": 0.0, "atoms_near": "N -0.54 -1.67 -1.02; N 0.06 2.06 -0.39; C 1.79 -0.71 0.93; N -2.06 0.06 0.61; N 0.08 1.16 1.96; C 2.10 -1.21 -0.31; Ti -1.59 -1.84 1.06; Ti -1.60 2.04 0.71; Ti 1.68 1.86 0.98; Ti 0.54 -0.62 2.66; Ti 1.23 -1.63 -2.21; Ti 1.21 2.02 -1.98; Ti -1.43 -0.76 -2.86; N 2.79 1.64 -0.73; C -1.04 1.29 -2.96; C 2.61 -0.72 2.05; N -1.36 -1.17 3.07"}, "host_atoms_displaced_over_1_Å_at_the_start": {}, "rise_in_the_cell's_pressure_on_insertion_GPa": 0.27, "estimated_change_at_a_relaxed_volume_eV": {"solution_energy": 0.0, "barrier": 0.0}, "at_the_top": {"neighbours": {"C": {"count": 1, "shortest_Å": 2.08, "mean_Å": 2.08}, "N": {"count": 3, "shortest_Å": 2.02, "mean_Å": 2.05}, "Ti": {"count": 8, "shortest_Å": 2.64, "mean_Å": 2.98}}, "charge_e": 1.27, "volume_Å³": 13.4, "moment_μB": 0.5, "cell's_moment_μB": 0.9, "moment's_size_in_each_method_μB": {"r²SCAN": 0.5, "PBEsol": 0.0, "RPBE": 0.0}, "atoms_near": "N -0.11 -2.00 -0.31; N -1.53 -0.12 1.38; N 0.59 1.95 0.37; C -0.16 0.85 -1.89; Ti -0.98 1.88 1.58; Ti -0.97 -1.22 -2.16; Ti 1.77 1.81 -1.24; C 2.12 -0.89 1.70; Ti -1.05 -2.04 1.71; N -2.63 -0.27 -1.13; C 2.49 -1.44 0.48; Ti 1.70 -1.89 -1.45; Ti -2.23 1.59 -1.55; Ti 2.11 1.70 1.67; N -0.18 2.16 -2.35; N 0.62 1.34 2.94; N -2.35 2.49 0.13; Ti 0.97 -0.48 3.39; N 3.29 1.42 0.01"}, "moving_most_across_the_top": "the guest", "at_the_end": {"neighbours": {"C": {"count": 1, "shortest_Å": 2.09, "mean_Å": 2.09}, "N": {"count": 4, "shortest_Å": 1.85, "mean_Å": 2.02}, "Ti": {"count": 6, "shortest_Å": 2.54, "mean_Å": 3.0}}, "charge_e": 1.76, "volume_Å³": 11.5, "moment_μB": 0.0, "cell's_moment_μB": 0.5}, "jump_Å": 2.63, "neighbours_left_behind": 8, "other_atoms_that_moved_over_1_Å": ["Ti 1.4"], "band": [[0.0, 0.0], [0.2, 0.12], [0.4, 0.07], [0.9, 0.66], [1.4, 0.15], [1.5, 0.01], [1.6, 0.16], [1.8, 0.01], [2.4, 0.4], [2.6, 0.24], [2.6, 0.32]], "band's_warnings": ["neb_end_point"], "other_bands'_tops_eV": ["2.50 (unfinished)", "3.04 (unfinished)", "3.12 (unfinished)"], "moved_with_spin": false, "rise_in_the_cell's_pressure_from_start_to_top_GPa": 0.14}}, {"cell": 2, "solution_energy_eV": {"r²SCAN": 0.34, "PBEsol": -0.43, "RPBE": 0.67}, "barrier_eV": {"r²SCAN": 1.62, "PBEsol": 1.84, "RPBE": 1.33}, "top_over_the_element_eV": {"r²SCAN": 1.96, "PBEsol": 1.42, "RPBE": 2.0}, "end_over_start_eV": {"r²SCAN": 0.73, "PBEsol": 0.91, "RPBE": 0.32}, "log10_of_the_hop's_rate_per_s": {"100 °C": {"r²SCAN": -8.9, "PBEsol": -12.0, "RPBE": -5.1, "spread": 6.9}, "400 °C": {"r²SCAN": 1.0, "PBEsol": -0.6, "RPBE": 3.2, "spread": 3.8}}, "in_r²SCAN": {"start's_distance_from_the_void_Å": 0.6, "at_the_start": {"neighbours": {"N": {"count": 5, "shortest_Å": 2.12, "mean_Å": 2.22}, "Ti": {"count": 9, "shortest_Å": 2.54, "mean_Å": 3.1}}, "charge_e": 1.1, "volume_Å³": 15.4, "moment_μB": 0.0, "atoms_near": "N 1.49 1.39 -0.58; N -0.95 1.05 1.58; N -1.31 1.59 -0.86; N 1.03 -1.12 -1.73; N 1.89 -0.46 1.24; Ti 0.09 2.47 0.58; Ti 0.68 0.41 2.61; N -2.09 -1.67 0.76; Ti 2.71 -0.70 -0.53; C 1.43 2.17 -1.71; Ti -2.86 0.31 -1.26; Ti -2.33 -0.25 2.14; Ti -0.44 -1.10 -3.03; Ti 0.76 -3.06 -0.99; Ti 1.71 -2.35 1.84; C -3.28 -1.13 0.28; N 1.91 2.12 2.01; Ti -0.62 2.11 -2.71"}, "host_atoms_displaced_over_1_Å_at_the_start": {}, "rise_in_the_cell's_pressure_on_insertion_GPa": -1.14, "estimated_change_at_a_relaxed_volume_eV": {"solution_energy": -0.03, "barrier": 0.03}, "at_the_top": {"neighbours": {"C": {"count": 1, "shortest_Å": 2.19, "mean_Å": 2.19}, "N": {"count": 4, "shortest_Å": 2.08, "mean_Å": 2.16}, "Ti": {"count": 7, "shortest_Å": 2.59, "mean_Å": 2.88}}, "charge_e": 1.02, "volume_Å³": 15.2, "moment_μB": 0.1, "cell's_moment_μB": 0.6, "atoms_near": "N -1.45 1.44 0.38; N 1.65 1.06 0.74; N 1.31 -1.59 -0.72; C 1.32 1.67 -0.52; N -1.68 -0.71 -1.38; Ti -0.16 -1.50 -2.11; Ti -0.76 2.05 -1.50; Ti 0.02 2.16 1.58; Ti 1.96 0.00 -1.95; Ti -2.89 0.03 -0.07; N 0.24 0.31 -3.03; N -0.66 0.86 2.87; Ti 2.84 -1.03 0.61; N -1.97 -2.03 1.96; Ti 0.89 -3.38 0.13"}, "moving_most_across_the_top": "Ti, 2.7 Å from the guest", "at_the_end": {"neighbours": {"C": {"count": 1, "shortest_Å": 2.18, "mean_Å": 2.18}, "N": {"count": 5, "shortest_Å": 2.14, "mean_Å": 2.18}, "Ti": {"count": 8, "shortest_Å": 2.53, "mean_Å": 2.98}}, "charge_e": 1.27, "volume_Å³": 14.3, "moment_μB": 0.0}, "jump_Å": 1.94, "neighbours_left_behind": 6, "other_atoms_that_moved_over_1_Å": ["Ti 1.1"], "band": [[0.0, 0.0], [0.2, 0.39], [0.4, 0.84], [0.6, 0.88], [1.0, 1.5], [1.2, 1.67], [1.4, 1.42], [1.8, 1.02], [1.9, 0.75], [1.9, 0.87], [1.9, 0.79]], "band's_warnings": ["neb_end_point"], "other_bands'_tops_eV": ["2.34", "2.42", "2.42", "1.90 (to no well)", "2.66 (unfinished)", "2.73 (unfinished)", "3.88 (unfinished)"], "moved_with_spin": false, "rise_in_the_cell's_pressure_from_start_to_top_GPa": 1.62}}, {"cell": 2, "solution_energy_eV": {"r²SCAN": 1.04, "PBEsol": 0.35, "RPBE": 1.28}, "barrier_eV": {"r²SCAN": 0.81, "PBEsol": 0.84, "RPBE": 0.8}, "top_over_the_element_eV": {"r²SCAN": 1.84, "PBEsol": 1.19, "RPBE": 2.08}, "end_over_start_eV": {"r²SCAN": 0.25, "PBEsol": 0.45, "RPBE": 0.41}, "log10_of_the_hop's_rate_per_s": {"100 °C": {"r²SCAN": 2.0, "PBEsol": 1.6, "RPBE": 2.1, "spread": 0.5}, "400 °C": {"r²SCAN": 7.1, "PBEsol": 6.9, "RPBE": 7.2, "spread": 0.3}}, "in_r²SCAN": {"start's_distance_from_the_void_Å": 1.0, "at_the_start": {"neighbours": {"N": {"count": 5, "shortest_Å": 2.07, "mean_Å": 2.22}, "Ti": {"count": 6, "shortest_Å": 2.56, "mean_Å": 2.94}}, "charge_e": 1.13, "volume_Å³": 16.0, "moment_μB": 0.4, "cell's_moment_μB": 0.3, "moment's_size_in_each_method_μB": {"r²SCAN": 0.4, "PBEsol": 0.0, "RPBE": 0.0}, "atoms_near": "N -1.39 0.60 -1.40; N 1.09 1.32 1.19; N 1.42 0.61 -1.55; N -1.51 -0.45 1.62; N 1.35 -1.31 1.65; Ti 2.53 -0.13 0.37; Ti 0.25 0.25 2.67; Ti 1.24 2.45 -0.64; C -2.53 1.23 -0.83; Ti -2.66 -1.50 0.24; Ti -0.45 -2.22 2.10; Ti 1.99 -1.10 -2.57; N -2.48 -1.85 -1.70"}, "host_atoms_displaced_over_1_Å_at_the_start": {}, "rise_in_the_cell's_pressure_on_insertion_GPa": -0.71, "estimated_change_at_a_relaxed_volume_eV": {"solution_energy": -0.01, "barrier": 0.01}, "at_the_top": {"neighbours": {"C": {"count": 2, "shortest_Å": 2.24, "mean_Å": 2.37}, "N": {"count": 3, "shortest_Å": 1.99, "mean_Å": 2.05}, "Ti": {"count": 6, "shortest_Å": 2.67, "mean_Å": 3.09}}, "charge_e": 1.28, "volume_Å³": 16.2, "moment_μB": 0.9, "cell's_moment_μB": 1.2, "moment's_size_in_each_method_μB": {"r²SCAN": 0.9, "PBEsol": 0.0, "RPBE": 0.1}, "atoms_near": "N -0.85 -0.34 -1.77; N 1.68 0.53 1.08; N -0.75 -1.22 1.50; C -1.94 0.32 -1.08; C -1.56 1.73 -0.91; Ti 2.01 1.64 -0.66; N 2.12 -0.19 -1.68; Ti 1.03 -0.62 2.57; Ti -1.96 -2.34 0.09; N -3.01 -0.44 -0.60; Ti -1.72 0.37 2.57; Ti 3.16 -1.02 0.30; N 0.51 2.06 -2.70; N -1.53 2.23 2.14; Ti -1.27 1.03 -3.09; N 1.07 3.34 -0.17; N 2.21 -2.21 1.69"}, "moving_most_across_the_top": "the guest", "at_the_end": {"neighbours": {"C": {"count": 2, "shortest_Å": 2.2, "mean_Å": 2.21}, "N": {"count": 5, "shortest_Å": 2.08, "mean_Å": 2.32}, "Ti": {"count": 5, "shortest_Å": 2.67, "mean_Å": 2.98}}, "charge_e": 1.3, "volume_Å³": 13.8, "moment_μB": 0.0}, "jump_Å": 2.09, "neighbours_left_behind": 6, "other_atoms_that_moved_over_1_Å": [], "band": [[0.0, 0.0], [0.3, 0.08], [0.6, 0.4], [1.1, 0.78], [1.5, 0.66], [1.9, 0.42], [2.1, 0.21]], "other_bands'_tops_eV": ["0.78", "0.79", "1.27 (unfinished)", "1.34 (unfinished)", "3.93 (unfinished)"], "moved_with_spin": false, "rise_in_the_cell's_pressure_from_start_to_top_GPa": 0.34}}, {"cell": 3, "solution_energy_eV": {"r²SCAN": 1.0, "PBEsol": 0.59, "RPBE": 0.98}, "barrier_eV": {"r²SCAN": 0.89, "PBEsol": 0.49, "RPBE": 0.7}, "top_over_the_element_eV": {"r²SCAN": 1.89, "PBEsol": 1.08, "RPBE": 1.68}, "end_over_start_eV": {"r²SCAN": -0.14, "PBEsol": -0.47, "RPBE": -0.2}, "log10_of_the_hop's_rate_per_s": {"100 °C": {"r²SCAN": 0.9, "PBEsol": 6.3, "RPBE": 3.4, "spread": 5.4}, "400 °C": {"r²SCAN": 6.5, "PBEsol": 9.5, "RPBE": 7.9, "spread": 3.0}}, "in_r²SCAN": {"start's_distance_from_the_void_Å": 0.4, "at_the_start": {"neighbours": {"C": {"count": 1, "shortest_Å": 2.22, "mean_Å": 2.22}, "N": {"count": 4, "shortest_Å": 2.14, "mean_Å": 2.18}, "Ti": {"count": 8, "shortest_Å": 2.73, "mean_Å": 2.91}}, "charge_e": 0.73, "volume_Å³": 16.5, "moment_μB": 0.0, "cell's_moment_μB": 0.6, "atoms_near": "N -1.22 -1.20 -1.28; N 0.69 0.78 -1.87; C 1.71 0.98 -1.01; N 1.45 -0.16 1.68; N -1.57 -0.88 1.30; Ti 0.49 -1.29 -2.36; Ti -1.80 1.26 1.65; Ti 0.01 -1.11 2.59; Ti -0.88 -2.69 0.15; Ti 2.16 -1.83 0.53; Ti 2.50 1.28 0.79; Ti -2.93 -0.40 -0.75; N 1.75 -2.31 -1.34; N 0.72 -2.84 1.33; Ti 0.78 2.97 -1.27; N -3.20 1.26 0.29; N -1.38 3.08 1.04"}, "host_atoms_displaced_over_1_Å_at_the_start": {}, "rise_in_the_cell's_pressure_on_insertion_GPa": 1.23, "estimated_change_at_a_relaxed_volume_eV": {"solution_energy": -0.04, "barrier": -0.02}, "at_the_top": {"neighbours": {"N": {"count": 5, "shortest_Å": 1.89, "mean_Å": 2.14}, "Ti": {"count": 7, "shortest_Å": 2.65, "mean_Å": 3.01}}, "charge_e": 1.46, "volume_Å³": 13.7, "moment_μB": 0.0, "atoms_near": "N 0.62 -1.39 -1.12; N 0.65 -0.36 1.87; N -1.95 -0.77 0.32; N -0.99 1.78 0.83; N 2.08 0.86 -0.98; Ti -2.26 1.24 -0.60; Ti 1.18 -2.37 0.62; Ti -1.13 -1.38 2.07; Ti 0.37 1.73 2.31; N -2.08 0.24 -2.26; Ti 2.43 -0.84 -1.89; Ti -0.66 -0.55 -3.26; N -0.41 -3.14 1.40; Ti -0.37 3.45 -0.15; C 3.07 1.70 -0.64"}, "moving_most_across_the_top": "the guest", "at_the_end": {"neighbours": {"N": {"count": 5, "shortest_Å": 1.98, "mean_Å": 2.11}, "Ti": {"count": 8, "shortest_Å": 2.56, "mean_Å": 3.03}}, "charge_e": 1.42, "volume_Å³": 13.4, "moment_μB": 0.0}, "jump_Å": 2.85, "neighbours_left_behind": 8, "other_atoms_that_moved_over_1_Å": ["Ti 2.3"], "band": [[0.0, 0.0], [0.2, 0.12], [0.5, 0.26], [0.8, 0.57], [1.0, 0.48], [1.1, 0.38], [1.6, 0.73], [1.7, 0.59], [2.2, 0.87], [2.8, 0.31], [2.9, -0.15]], "other_bands'_tops_eV": ["0.89", "0.98", "1.64 (unfinished)", "2.26 (unfinished)", "2.35 (unfinished)"], "moved_with_spin": false, "rise_in_the_cell's_pressure_from_start_to_top_GPa": 0.35}}, {"cell": 3, "solution_energy_eV": {"r²SCAN": 1.66, "PBEsol": 1.12, "RPBE": 1.63}, "barrier_eV": {"r²SCAN": 0.85, "PBEsol": 0.77, "RPBE": 0.87}, "top_over_the_element_eV": {"r²SCAN": 2.51, "PBEsol": 1.9, "RPBE": 2.5}, "end_over_start_eV": {"r²SCAN": 0.74, "PBEsol": 0.57, "RPBE": 0.72}, "log10_of_the_hop's_rate_per_s": {"100 °C": {"r²SCAN": 1.4, "PBEsol": 2.4, "RPBE": 1.1, "spread": 1.3}, "400 °C": {"r²SCAN": 6.8, "PBEsol": 7.3, "RPBE": 6.6, "spread": 0.7}}, "in_r²SCAN": {"start's_distance_from_the_void_Å": 0.7, "at_the_start": {"neighbours": {"C": {"count": 1, "shortest_Å": 2.65, "mean_Å": 2.65}, "N": {"count": 5, "shortest_Å": 2.14, "mean_Å": 2.19}, "Ti": {"count": 7, "shortest_Å": 2.56, "mean_Å": 2.82}}, "charge_e": 0.89, "volume_Å³": 15.0, "moment_μB": 0.0, "atoms_near": "N 0.72 -0.23 -2.00; N 1.77 1.20 0.11; N -1.07 -1.87 -0.13; N -1.48 -0.47 1.58; N -0.72 2.13 -0.49; Ti -2.13 1.23 0.71; C -1.81 -1.66 0.98; Ti -1.13 -1.31 -2.07; Ti 0.55 2.37 1.31; Ti 2.56 -0.24 -1.08; Ti 0.59 2.02 -1.87; Ti -0.24 -0.25 3.05; Ti 2.44 0.17 1.85; C -2.88 0.21 -1.18; N 2.89 -1.40 0.55; N 1.05 1.21 2.94; N -3.50 -0.22 -0.07; N -1.34 2.57 2.04"}, "host_atoms_displaced_over_1_Å_at_the_start": {}, "rise_in_the_cell's_pressure_on_insertion_GPa": 1.23, "estimated_change_at_a_relaxed_volume_eV": {"solution_energy": -0.04, "barrier": 0.02}, "at_the_top": {"neighbours": {"N": {"count": 4, "shortest_Å": 2.11, "mean_Å": 2.17}, "Ti": {"count": 8, "shortest_Å": 2.49, "mean_Å": 2.9}}, "charge_e": 0.68, "volume_Å³": 16.2, "moment_μB": 0.0, "atoms_near": "N -2.07 -0.40 -0.13; N 2.07 0.03 0.56; N 0.47 -2.11 -0.09; N -0.12 1.03 -2.01; Ti 1.81 1.22 -1.21; Ti 1.13 -1.42 1.86; N 0.95 2.58 0.00; Ti -1.53 -2.19 0.67; Ti -1.90 0.19 -2.02; Ti 1.63 1.54 1.84; Ti 2.44 -1.44 -0.79; C -2.75 -0.23 1.03; N -0.99 -1.53 -2.62; Ti -1.06 0.96 2.96; N -2.63 0.91 1.78; N 0.82 -0.01 3.20; C 1.05 -2.96 -1.05; Ti 0.58 -0.55 -3.33; N 2.41 -0.42 -2.45"}, "moving_most_across_the_top": "the guest", "at_the_end": {"neighbours": {"N": {"count": 5, "shortest_Å": 2.03, "mean_Å": 2.18}, "Ti": {"count": 7, "shortest_Å": 2.57, "mean_Å": 2.81}}, "charge_e": 0.82, "volume_Å³": 15.7, "moment_μB": 0.0}, "jump_Å": 1.9, "neighbours_left_behind": 8, "other_atoms_that_moved_over_1_Å": [], "band": [[0.0, 0.0], [0.3, 0.18], [0.5, 0.23], [0.9, 0.5], [1.0, 0.34], [1.1, 0.42], [1.6, 0.85], [1.8, 0.77], [1.9, 0.7]], "other_bands'_tops_eV": ["1.29 (unfinished)", "1.62 (unfinished)", "1.65 (unfinished)"], "moved_with_spin": false, "rise_in_the_cell's_pressure_from_start_to_top_GPa": -0.31}}], "run_times": ["a search for paths on the learned potential PET-MAD-S 1.6 (121 atoms): 2,960 s on 16 vCPUs (Intel Xeon).", "r²SCAN relaxations and elastic bands in our DFT code, for a guest in a void, 13 runs (121 atoms): 32 to 157 s each on one H200.", "searches for saddles and their ends with a learned potential, and not DFT, 6 runs (121 atoms): 56 to 191 s each on one shared H100.", "a search for paths on the learned potential PET-MAD-S 1.6 (121 atoms): 2,340 s on 4 vCPUs (AMD EPYC).", "searches for lower electronic states, and single points in r²SCAN, PBEsol and RPBE, in our DFT code, 10 runs (120 to 121 atoms): 26 to 105 s each on one H200.", "r²SCAN relaxations and elastic bands in our DFT code, for a guest in a void, 2 runs (121 atoms): 36 to 73 s each on one H100.", "searches for lower electronic states, and single points in r²SCAN, PBEsol and RPBE, in our DFT code (121 atoms): 122 s on one H100.", "r²SCAN relaxation of an element's crystal in our DFT code (1 atoms): 9 s on 8 vCPUs (AMD EPYC).", "PBEsol relaxation of an element's crystal in our DFT code (1 atoms): 7 s on 8 vCPUs (AMD EPYC).", "RPBE relaxation of an element's crystal in our DFT code (1 atoms): 6 s on 8 vCPUs (AMD EPYC)."]}